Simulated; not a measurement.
{"formula": "LiLa2TcO6", "space_group": "P2_1/c", "property": "magnetic ground state among collinear orders", "method": {"name": "r²SCAN", "program": "dft", "known_error": "On insulators without a U in our tests, it told rightly whether a magnet has a net moment or is an antiferromagnet in 124 of 135, missed measured ordered moments by 0.4 μB on average, and gave an order to 9 of 22 that really have none. Its competing phases and elements may have used any of our builds. Put on one zero, their energies agreed within 0.13 meV per atom in nine of ten, but about one magnetic run in fifty ended in another state."}, "notes": ["The moments are spins alone, and a site's is that within a sphere whose radius is about 0.4 of its atom's shortest bond. That holds only a third to three quarters of a 4d or 5d ion's spin.", "A label such as O1 counts that element's sites, in the structure's order."], "caution": "Some of these results are doubtful; see the notes after them.", "values": {"magnetic_order": "ferromagnetic", "kind_of_order_is_decided_in_this_method": true, "net_moment_μB_per_formula_unit": 2.0, "magnetisation_T": 0.19, "site_moments_μB": {"Tc": 1.06, "O1": 0.08, "O2": 0.04, "O3": 0.04}, "list_of_orders": [{"order": "parallel spins", "energy_meV_per_magnetic_atom": 0}, {"order": "spins opposed in all of the Tc–Tc pairs at 5.55 Å, all at 5.58 Å and none at 5.70 Å", "energy_meV_per_magnetic_atom": 3.7}, {"order": "spins opposed in 1/4 of the Tc–Tc pairs at 5.55 Å, none at 5.58 Å and half at 5.70 Å", "energy_meV_per_magnetic_atom": 3.7}, {"order": "spins opposed in half of the Tc–Tc pairs at 5.55 Å, all at 5.58 Å and none at 5.70 Å", "energy_meV_per_magnetic_atom": 4.6}]}, "structure": {"cell": {"a": 5.582, "b": 5.697, "c": 9.522, "beta": 125.11}, "sites": [["Li", "2a", 0, 0, 0], ["La", "4e", 0.2347, 0.0492, 0.7469], ["Tc", "2d", 0.5, 0, 0.5], ["O", "4e", 0.1668, 0.1992, 0.4541], ["O", "4e", 0.2648, 0.7217, 0.4566], ["O", "4e", 0.3406, 0.0201, 0.2586]], "relaxed_in": "r²SCAN", "starting_structure": "a calculated one from the Alexandria database"}, "ground_state": {"method": "r²SCAN", "program": "dft", "energy_above_hull_meV_per_atom": 0}, "notes_on_the_results": {"notes": ["By their coarse meshes of k-points, the list's energies can be several meV off.", "This is the lowest state found from ten collinear starts. The list's distances and energies, per Tc, are from rougher runs with fewer k-points, on the structure relaxed from parallel spins. With the full k-points, and relaxed only where that promised a gain, the best other state of short period lies 3.6 meV per Tc higher. An order that turns over less often, as with two layers up and two down, or unevenly, as with one spin in four, lies closer to parallel spins, at +3.4 meV per Tc with the full k-points, but isn't counted as the best other state. The list leaves out further states, from +5.1 up.", "Without a U, the gap in r²SCAN of a compound with moments on an open d shell can be several times too narrow."]}}